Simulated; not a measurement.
{"formula": "Mg3ZnSe4", "space_group": "P-43m", "property": "electronic permittivity and Born charges", "method": {"name": "HSE06 perturbation theory, with the ions held, on the structure from r²SCAN+rVV10", "program": "dft", "known_error": "In our tests of HSE06 on 19 crystals without moments, the electronic permittivity was typically 2% from the measured one, and at worst 35% too low."}, "notes": ["The indices and the reflectance, at normal incidence, hold well below the gap and above the vibrations, and the polarisability is by Clausius and Mossotti's relation.", "Tensors have x along a and y in the plane of a and b, and a Born tensor is that of the atom at its site's listed position, with a row for each direction of the field.", "The structure's stability wasn't tested in HSE06.", "The remaining notes are on the crystal's structure and ground state.", "The gap in r²SCAN+rVV10 is typically 20 to 30% too narrow, by our tests."], "structure": {"cell": {"a": 5.857}, "sites": [["Mg", "3c", 0, 0.5, 0.5], ["Zn", "1a", 0, 0, 0], ["Se", "4e", 0.2434, 0.2434, 0.2434]], "relaxed_in": "r²SCAN+rVV10", "starting_structure": "a calculated one from the Alexandria database"}, "values": {"electronic_permittivity": 4.64, "refractive_index": 2.16, "principal_refractive_indices": [2.155, 2.155, 2.155], "birefringence": 0.0, "reflectance_below_the_gap": 0.134, "electronic_polarisability_Å3_per_formula_unit": 26.3, "electronic_permittivity_tensor": [[4.64, 0, 0], [0, 4.64, 0], [0, 0, 4.64]], "born_charges_e": [{"site": "Mg", "mean": 1.86, "tensor": [[1.61, 0, 0], [0, 1.99, 0], [0, 0, 1.99]]}, {"site": "Zn", "mean": 2.07}, {"site": "Se", "mean": -1.92, "tensor": [[-1.92, -0.12, -0.12], [-0.12, -1.92, -0.12], [-0.12, -0.12, -1.92]]}]}, "ground_state": {"method": "r²SCAN+rVV10", "program": "dft", "energy_above_hull_meV_per_atom": 31, "magnetic_order": "none"}, "run_times": {"this_property": ["HSE06 single point (8 atoms, 3×3×3 k-mesh): 9 s on 16 vCPUs (AMD EPYC).", "HSE06 DFPT permittivity and Born charges with their ground state (8 atoms, 3×3×3 k-mesh, 4×4×4 k-mesh for the field's response in a reduced basis, 2×2×2 k-mesh for the exact exchange in that response): 5.5 min on 16 vCPUs (AMD EPYC).", "Together these used 91 vCPU-minutes."]}}